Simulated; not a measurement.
{"formula": "Na2Cu(OH)4", "space_group": "Pna2_1", "property": "lattice thermal conductivity", "of": {"temperature_K": 600}, "method": {"name": "the phonons' Boltzmann equation with three-phonon, four-phonon and isotope scattering but none by spins, and wave-like tunnelling between branches, on forces from r²SCAN", "program": "The DFT code, phono3py 4.13 and FourPhonon 1.3, with our own scripts for the force constants", "known_error": "In our tests near 300 K, some in PBEsol, crystals that were too anharmonic for this method or had imaginary modes came out at 0.3 to 4 times the measured value."}, "notes": ["The forces are those of the ferromagnetic state that was calculated, at 0 K. Heat that the spins carry is left out, and so is their scattering of phonons. That scattering would lower the lattice's part, above all where the spins are disordered. In our test at 300 K, MnF₂, MnO and MnTe, and NiO and Fe₂O₃ with a U, came out at 0.7 to 1.4 times their measured conductivities, but Cr₂O₃ at 3.4 times.", "An element's sites are numbered in the order in which the structure lists them.", "Wavevectors q are in the reciprocal axes of the conventional cell.", "The remaining notes are on the crystal's structure and ground state.", "r²SCAN can choose the wrong magnetic order, or give one to a crystal that really has none."], "caution": "Some of these results are doubtful; see the notes after them.", "structure": {"cell": {"a": 6.677, "b": 6.647, "c": 8.937}, "sites": [["Na", "4a", -0.0021, 0.2103, 0], ["Na", "4a", 0.2432, 0.4944, 0.2499], ["Cu", "4a", 0.2329, 0.493, 0.7499], ["O", "4a", 0.0331, 0.2814, 0.7542], ["O", "4a", 0.0536, 0.1919, 0.2489], ["O", "4a", 0.2076, 0.5146, 0.9713], ["O", "4a", 0.2381, 0.4822, 0.5281], ["H", "4a", 0.0013, 0.2413, 0.6534], ["H", "4a", 0.0127, 0.2072, 0.3516], ["H", "4a", 0.0979, 0.4563, 0.5061], ["H", "4a", 0.2686, 0.1565, 0.4895]], "relaxed_in": "r²SCAN", "starting_structure": "a measured one from the Crystallography Open Database"}, "values": {"conductivity_W_per_m_K": null}, "ground_state": {"method": "r²SCAN", "program": "dft", "energy_above_hull_meV_per_atom": 0, "magnetic_order": "ferromagnetic", "kind_of_order_is_decided_in_this_method": false}, "notes_on_the_results": {"notes": ["The conductivity isn't settled, since in displacements as large as thermal motion's at 600 K the cubic forces are 33.3% of the harmonic ones, and we trust force constants of the lattice at rest only up to 30%. The fitted force constants give no imaginary phonon.", "The calculation gives its phonons a mean width of 42.2% of their frequencies, counting none as over 100%, which is too wide for the method, whose limit is 8%. That width may be the method's error, since the crystal has stiff bonds, with phonons up to 3782 cm⁻¹, and where such bonds swing, as in a molecular ion, this method can overstate four-phonon scattering. Without four-phonon scattering, whose calculated rates are unsure once they are so high, the mean width would be 7.2%. The solution itself came to 1.82 W/(m K), as a mean over directions. That and the figures below may be far off, and count as no values. In our tests, crystals that were too anharmonic mostly came out at 0.4 to 0.9 times their measured conductivities, but CuI at 4 times. The force constants were fitted to the forces in 70 randomly displaced supercells, with Born charges found by perturbation theory with PBEsol+U, on the crystal as relaxed in that, with a U of 7 eV on Cu.", "By direction, the solution came to 1.55 W/(m K) along a, 1.50 along b and 2.41 along c.", "The heat capacity is 3.67 MJ/(m³ K). In displacements as large as classical thermal motion's, the cubic forces are 33% of the harmonic ones. The strongest bonds set that figure, which says little of a loosely held atom. Over all the modes, most of which carry little heat, the phonons' widths are on average 42.2% of their frequencies, and would be 7.2% without four-phonon scattering. Four-phonon collisions make 40% of the scattering of those that carry the heat.", "Half of the heat is carried by phonons below 52 cm⁻¹, and nine tenths below 95, in a spectrum that reaches 3782 and whose widest gap runs from 1005 to 3580. Half is carried by free paths of over 5.5 nm, in modes that hold 0.39% of the heat capacity. Half is carried by phonons that are faster than 2.8 km/s, and half by those that live longer than 1.8 ps. These medians follow whichever modes still carry the heat, so more scattering can raise them.", "By frequency, 28% of the heat is carried below 40 cm⁻¹, and from there, in steps of 20 cm⁻¹, the shares are 39, 18, 7, 1, 1, 1, 1 and 1%, with 5% above 200. By branch, counted from the lowest at each wavevector, the first 6 carry 34, 24, 24, 4, 3 and 1%, and the other 126 together 10%.", "These are the 8 modes with the largest shares of the heat on this mesh of 125 wavevectors, each with its number of equivalent wavevectors, its frequency, speed and lifetime, and their joint share: branch 1 at q = (0, 0, 1/5), ×2, 21 cm⁻¹, 2.9 km/s, 15 ps, 6.2%; branch 3 at q = (0, 1/5, 1/5), ×4, 60 cm⁻¹, 4.4 km/s, 2.1 ps, 4.9%; branch 1 at q = (1/5, 1/5, 1/5), ×8, 42 cm⁻¹, 2.6 km/s, 3.2 ps, 4.6%; branch 3 at q = (1/5, 0, 1/5), ×4, 60 cm⁻¹, 4.5 km/s, 1.8 ps, 4.2%; branch 2 at q = (0, 0, 1/5), ×2, 23 cm⁻¹, 3.0 km/s, 9.1 ps, 4.0%; branch 2 at q = (0, 1/5, 0), ×2, 30 cm⁻¹, 2.9 km/s, 4.7 ps, 3.0%; branch 3 at q = (1/5, 0, 0), ×2, 47 cm⁻¹, 4.5 km/s, 2.0 ps, 3.0%; branch 3 at q = (0, 1/5, 0), ×2, 44 cm⁻¹, 4.1 km/s, 2.4 ps, 3.0%. The modes nearest Γ also stand for the longer waves that the mesh misses, so their shares, and those of the lowest frequencies, depend on the mesh. The four-phonon rates are sampled at random, so the lifetime and share of a mode that is scattered mostly that way can be far off.", "It would be 24% higher without four-phonon scattering, the same with one isotope of each element, and the same by relaxation times. Tunnelling between modes gives 75% of it, or 1.4 W/(m K), which is left out of the shares of the heat above. Our own correction for the longest sound waves, which phono3py's mesh samples poorly, gives 5% of the conductivity. In grains of 100 nm, whose walls scatter every phonon, it is 1.78 W/(m K), or 98% as much. That includes 1.4 W/(m K) of tunnelling, which was calculated again with the walls' scattering added to the modes' widths. Of the heat in those grains, tunnelling aside, half is carried below 56 cm⁻¹ and nine tenths below 102, and the lowest three branches carry 80%. With tunnelling, the conductivity within such a grain is 1.52 W/(m K) along a, 1.48 along b and 2.34 along c. Tunnelling isn't calculated again for the mean values without four-phonon scattering and with one isotope of each element, but is held at 1.4 W/(m K).", "By the fitted force constants, the lowest optical mode at Γ is 77 cm⁻¹, with 44% of its kinetic energy on Cu, 27% on O (10% on O1) and 26% on Na (25% on Na2); and the lowest mode of the waves that double the cell, at q = (0, 0, 1/2), is 53 cm⁻¹, moving the atoms mostly along a, with 35% of its kinetic energy on Cu, 35% on O and 27% on Na (15% on Na2 and 13% on Na1). A mode can be low because its atoms are heavy, so these shares needn't show which atom is held most loosely.", "At 600 K its phonons are strongly damped. Heat then also shifts their frequencies, which is left out, and can change the value by a third or more. The widths and the four-phonon share may be too high, and the conductivity too low, since the crystal has stiff bonds, with phonons up to 3782 cm⁻¹, and where such bonds swing, as in a molecular ion, this method can overstate four-phonon scattering. Hydrogen's zero-point motion is large, and its effect on the force constants is left out. In our test, r²SCAN gave LiH 1.5 times its measured conductivity, and NaH 3 times a pressed pellet's.", "A separate calculation of its harmonic spectrum, by frozen waves, found no imaginary mode at its own wavevectors.", "The remaining notes are on the crystal's structure and ground state.", "The magnetic order is undecided, since the lowest states are too close to rank with confidence.", "Without a U, the gap in r²SCAN of a compound with moments on an open d shell can be several times too narrow."]}, "run_times": {"this_property": ["Drawing of randomly displaced supercells: 6 s on 4 vCPUs (AMD EPYC).", "r²SCAN single point, 74 runs (spin-polarised): from 33 s (176 atoms, 4 k-points) to 4.7 min (220 atoms, 12 k-points) on 16 vCPUs, summing to 96 min.", "PBEsol+U single point, 2 runs (44 atoms, 24 k-points, spin-polarised): 42 to 68 s each on 4 vCPUs (Intel Xeon).", "PBEsol+U single point (44 atoms, 96 k-points, spin-polarised): 56 s on 16 vCPUs (Intel Xeon).", "PBEsol+U search for the lowest filling of the orbitals (44 atoms, 8 k-points, spin-polarised, light settings): 5.1 min on 4 vCPUs (Intel Xeon).", "PBEsol+U relaxation (44 atoms, 24 k-points, spin-polarised, 7 steps): 33 s on 16 vCPUs (Intel Xeon).", "PBEsol+U single point with band energies, 2 runs (44 atoms, 96 k-points, spin-polarised): 49 s (bands at 15 k-points) and 1.8 min (bands at 66 k-points) on 16 vCPUs (Intel Xeon).", "PBEsol+U DFPT permittivity and Born charges with their ground state (44 atoms, 36 k-points, further k-points of its own for the field's response, spin-polarised): 1.7 min on 16 vCPUs (Intel Xeon).", "phono3py and FourPhonon, phonon Boltzmann transport with three-phonon scattering and randomly sampled four-phonon processes, after a fit of force constants to given forces (44 atoms, 125 three-phonon q-points): 27 min on 16 vCPUs (Intel Xeon).", "Together these used 35 vCPU-hours."]}}